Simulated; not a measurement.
{"formula": "CsTlMn2Cl6", "space_group": "C2/c", "property": "magnetic ordering temperature, exchange couplings and magnons", "method": {"name": "r²SCAN+U+rVV10 (U = 1.7 eV on Mn) fit to collinear orders' energies, with a classical Monte Carlo", "program": "The DFT code and UppASD 6.0.2", "known_error": "On oxides and fluorides with a U it was mostly too low, and came within a quarter of the measured ordering temperature for 7 of 9 in our first test but only 1 of 11 in a second, where it gave 0.1 to 2 times the measured one, and it was far too high for a ferromagnetic iodide."}, "notes": ["These values belong to the calculated collinear order, which may well not be the real one, and another order would have others.", "The couplings are from the energies of collinear orders, with the relaxed crystal held. 14 runs were made, in cells of up to 40 atoms. The k-meshes have 9 to 18 points.", "The Curie–Weiss temperature is much rougher than an ordering temperature, and can have the wrong sign where couplings compete.", "A coupling's neighbours are the number of such pairs that an atom of its first site has, on average.", "With the same couplings, quantum spins S would have mean-field and Curie–Weiss temperatures (S + 1)/S times as large as these classical ones.", "With a U the couplings and magnons may still be too strong. Classical spins order too low, which can hide that in the temperature.", "The values leave out spin–orbit coupling.", "The remaining notes are on the crystal's structure and ground state.", "In our tests on five chlorides and bromides, the gap in r²SCAN with a U was up to 1.5 eV too narrow.", "With spin–orbit coupling a gap in r²SCAN+U+rVV10 is usually too narrow, so it needn't be nearer the real one than the gap without.", "r²SCAN+U+rVV10 can choose the wrong magnetic order, or give one to a crystal that really has none."], "caution": "Some of these results are doubtful; see the notes after them.", "values": {"neel_temperature_K": null, "mean_field_temperature_K": 56, "curie_weiss_temperature_K": -59, "model_keeps_the_order": null, "magnon_bandwidth_meV": null, "mean_spins_with_what_they_induce_μB": {"Mn": 5.0}, "chief_couplings": [{"pair": "Mn–Mn", "distance_Å": 4.18, "neighbours": 2, "spins": "opposed", "J_meV": -7.15}, {"pair": "Mn–Mn", "distance_Å": 5.29, "neighbours": 1, "spins": "opposed", "J_meV": -0.19}, {"pair": "Mn–Mn", "distance_Å": 5.72, "neighbours": 1, "spins": "opposed", "J_meV": -0.13}, {"pair": "Mn–Mn", "distance_Å": 6.08, "neighbours": 2, "spins": "parallel", "J_meV": -0.1}, {"pair": "Mn–Mn", "distance_Å": 6.38, "neighbours": 1, "spins": "parallel", "J_meV": -0.18}, {"pair": "Mn–Mn", "distance_Å": 6.71, "neighbours": 1, "spins": "opposed", "J_meV": -0.12}]}, "structure": {"cell": {"a": 14.391, "b": 12.052, "c": 7.341, "beta": 107.12}, "sites": [["Cs", "4e", 0, 0.2005, 0.25], ["Tl", "4e", 0, 0.642, 0.25], ["Mn", "8f", 0.2227, 0.0829, 0.7564], ["Cl", "8f", 0.1094, 0.4402, 0.1571], ["Cl", "8f", 0.1348, 0.0313, -0.0171], ["Cl", "8f", 0.1899, 0.2688, 0.6798]], "relaxed_in": "r²SCAN+U+rVV10 (U = 1.7 eV on Mn)", "starting_structure": "a calculated one from the Alexandria database"}, "ground_state": {"method": "r²SCAN+U+rVV10", "program": "dft", "energy_above_hull_meV_per_atom": 107, "magnetic_order": "antiferromagnetic"}, "notes_on_the_results": {"notes": ["They are fitted to E = −Σ J e·e over pairs of unit vectors, so a positive J favours parallel spins. There are 7 couplings, out to 7.3 Å, which take in those of longer bonds. Of the couplings, 1 is too small to tell from none, and taken as none. The fit misses the energies by 0.07 meV per spin, where those energies span 15 meV per spin.", "All of one atom's couplings add up to: Mn +14.4 meV. In such a sum each counts as positive where it favours this order. In the model, parallel spins lie 15 meV per spin above this order, with the structure held.", "Cooled in UppASD, the model ends in another collinear order, 0.06 meV per spin below this order. That gain is 0.9% of the cooled state's energy. In that state the Mn–Mn pairs at 6.38 Å that are parallel in this order have a mean cosine of −1.00, and the Mn–Mn pairs at 6.71 Å that are opposed in this order have a mean cosine of +1.00. The gain is under twice what the fit misses its own energies by, so it doesn't show which state is really lower.", "In a classical Monte Carlo (UppASD) the cooled state orders at 8.3 K, against 56 K in mean field. Since that state isn't the collinear order that was calculated, only the mean-field figure, which is nearly the same for both, is given as a value. Its couplings of over a twentieth of the strongest join the spins only into chains. The Monte Carlo's figure then rests on what little holds the order together, and on the shape of the sample that was simulated, so it isn't given as a value. Whether and where the real crystal orders would also depend on quantum fluctuations and on the anisotropy, which is left out.", "The remaining notes are on the crystal's structure and ground state.", "The crystal's relaxation moved far from the starting structure."]}, "run_times": {"this_property": ["r²SCAN+U+rVV10 single point, 14 runs (spin-polarised): from 6 s (20 atoms, 18 k-points) to 27 s (40 atoms, 12 k-points) on 16 vCPUs, summing to 3.9 min.", "UppASD, classical Heisenberg Monte Carlo temperature scan with the model's ground state (4 spins and 16 couplings per cell, supercells of some thousands of spins): 32 s on 16 vCPUs (AMD EPYC).", "Together these used 70 vCPU-minutes."]}}